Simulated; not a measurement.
{"reaction": "SiH2(NMe3) → SiH2 + NMe3", "what": "Loss of NMe3 from dihydrido(trimethylamine)silicon as a neutral molecule, in the gas", "ligands": {"NMe3": "trimethylamine"}, "about": "Each species is calculated as one uncharged molecule in vacuum, in its lowest form found, whatever its form in a real solid, liquid or vapour. Molecules are chosen to fill series, and some have never been made.", "series": ["Loss of NMe3 from MH2(NMe3) as a neutral molecule, in the gas", "Loss of L from SiH2L as a neutral molecule, in the gas"], "method": {"program": "The DFT code, in Gaussian basis sets, with all electrons and scalar relativity (X2C).", "structures": "Shapes, conformers and spins were searched with the learned potential OrbMol-v2. The lowest few of each spin were then relaxed in PBE0-D3(BJ), which also gave the harmonic vibrations. That used x2c-TZVPPall on C and H, and the energies' basis on other atoms.", "energies": "Single points on those structures, each with a search for lower electronic states, in x2c-TZVPPall (quadruple zeta from K on) with added diffuse functions, and with no counterpoise correction. Open shells are unrestricted, and so is a singlet where that lowers it. Each species has the spin that is lowest in ωB97M-V, which is the main method. ωB97M(2) is a double hybrid.", "CCSD(T)": "On restricted Hartree–Fock orbitals, in x2c-TZVPPall, plus MP2's change on going to x2c-QZVPPall with added diffuse functions. Hf to Hg instead have cc-pwCVTZ-PP and cc-pwCVQZ-PP, with core potentials. The valence is correlated, with any shells just under it, and the rest is frozen. It isn't extrapolated to a complete basis.", "thermal_terms": "An ideal gas at 1 bar, of rigid rotors with PBE0-D3(BJ)'s unscaled harmonic vibrations. The entropy of modes under about 100 cm⁻¹ is damped by Grimme's formula. Only one conformer counts, so entropies and free energies of floppy molecules are rough. All the methods share these terms, and the spin–orbit shift.", "charges_and_bond_orders": "Intrinsic charges and spin populations come from the DFT code's own form of intrinsic atomic orbitals, and bond orders are Wiberg–Mayer indices in similar orbitals.", "spin_orbit_coupling": "Only degenerate radicals' first-order lowering is counted, from their PBE0 orbitals, or for a free atom from the DFT code's built-in PBE atom."}, "check_against_measurements": "This reaction counts as unchecked, as the check had too few cases like it. On 25 measured binding enthalpies of neutral ligands (mostly CO on transition metals, and amines and ethers on group 13), ωB97M-V is off by a mean of 13 kJ/mol (12%), and misses the marks that were set beforehand.", "check_of_the_search": "Of 139 random reactions that were searched again, with 2.5 times the effort and other random starts, 0 of 263 species and 2 of 32 saddles came out over 4 kJ/mol lower. The largest fall in a barrier was 41 kJ/mol (13%). The reaction enthalpies moved by a mean of 0.1 kJ/mol (0.04%). That leaves out 1 whose repeat hadn't ended.", "products_less_reactants": {"enthalpy_at_298_K_kJ_per_mol": {"ωB97M-V": 138.3, "PBE0-D3(BJ)": 147.3, "r²SCAN-D4": 148.1, "ωB97M(2)": 142.5, "CCSD(T)": 139.5}, "agreement": "The 5 values agree on its sign. They span 10 kJ/mol, or 7% of ωB97M-V's.", "its_parts_kJ_per_mol": {"ωB97M-V electronic energy": 152.1, "spin–orbit shift": 0.0, "PBE0-D3(BJ) zero-point energy": -18.5, "heating to 298 K": 4.7}, "PBE0-D3(BJ)_entropy_at_298_K_J_per_mol_K": 154, "ωB97M-V_Gibbs_energy_at_1_bar_kJ_per_mol": {"298 K": 92, "500 K": 61, "700 K": 31}, "D3(BJ)_dispersion's_part_of_PBE0's_value_kJ_per_mol": 14.3}, "the_broken_bond_in_PBE0-D3(BJ)": {"ligand": "NMe3", "distances_Å": {"Si–N": 2.022}, "bond_order": 0.55, "relaxed_force_constant_N_per_m": 125, "ligand's_intrinsic_charge_e": 0.33, "ligand's_Bader_charge_e": 0.02, "electronic_energy_to_part_the_unrelaxed_fragments_kJ_per_mol": 166, "their_relaxation_afterwards_kJ_per_mol": {"the rest": 0, "the ligand": -5}}, "ceilings_on_the_rate": {"method": "A rough ceiling, as no path was searched: the equilibrium constant, times the rate at which the two products would rejoin if every collision of hard spheres 5 Å across did so, and at most kT/h. A barrier to rejoining, a change of spin or the need to line up makes the real rate lower, perhaps by powers of ten. It's the forward rate alone, in the high-pressure limit, so a small molecule at a reactor's pressure can be far slower, and a surface far faster. The rates aren't checked against measurements, and an error of 10 kJ/mol changes one 8-fold at 300 °C. The methods share their entropies, whose error can be tenfold too, and isn't in the spread.", "200 °C": {"log10_of_the_rate_per_s": {"ωB97M-V": 2.7, "PBE0-D3(BJ)": 1.7, "r²SCAN-D4": 1.6, "ωB97M(2)": 2.2, "CCSD(T)": 2.6}, "spread_across_methods_in_powers_of_ten": 1.1, "in_ωB97M-V": {"set_by": "the products' parting", "ΔH_kJ_per_mol": 137, "log10_of_the_prefactor_of_exp(−ΔH/RT)_per_s": 17.9}}, "300 °C": {"log10_of_the_rate_per_s": {"ωB97M-V": 5.3, "PBE0-D3(BJ)": 4.5, "r²SCAN-D4": 4.4, "ωB97M(2)": 4.9, "CCSD(T)": 5.2}, "spread_across_methods_in_powers_of_ten": 0.9, "in_ωB97M-V": {"set_by": "the products' parting", "ΔH_kJ_per_mol": 136, "log10_of_the_prefactor_of_exp(−ΔH/RT)_per_s": 17.7}}, "400 °C": {"log10_of_the_rate_per_s": {"ωB97M-V": 7.1, "PBE0-D3(BJ)": 6.4, "r²SCAN-D4": 6.3, "ωB97M(2)": 6.8, "CCSD(T)": 7.0}, "spread_across_methods_in_powers_of_ten": 0.8, "in_ωB97M-V": {"set_by": "the products' parting", "ΔH_kJ_per_mol": 135, "log10_of_the_prefactor_of_exp(−ΔH/RT)_per_s": 17.6}}}, "species": [{"species": "SiH2(NMe3)", "name": "dihydrido(trimethylamine)silicon", "formula": "C3H11NSi", "spin": "singlet", "starts_relaxed": {"by the learned potential": 40, "by DFT, until clearly higher": 1}, "in_PBE0-D3(BJ)": {"bonds_to_the_centre": [{"ligand": "H", "count": 2, "distances_Å": {"Si–H": 1.53}, "bond_order": 0.95, "relaxed_force_constant_N_per_m": 225, "ligand's_intrinsic_charge_e": -0.16}, {"ligand": "NMe3", "count": 1, "distances_Å": {"Si–N": 2.022}, "bond_order": 0.55, "relaxed_force_constant_N_per_m": 125, "ligand's_intrinsic_charge_e": 0.33}], "angles_degrees": {"H–Si–H": [94], "H–Si–N": [89]}, "centre's_charge_e": {"intrinsic": -0.01, "Bader": 1.37}, "dipole_moment_D": 5.2, "highest_filled_level_eV": -5.13, "orbital_gap_eV": 4.66, "zero_point_energy_kJ_per_mol": 364.9, "entropy_at_298_K_J_per_mol_K": 341, "strongest_harmonic_infrared_bands_[cm⁻¹,km/mol]": [[779, 106], [959, 68], [1494, 54], [1986, 526], [3043, 78]], "atoms_Å": "Si 0.000 0.000 0.000; H 0.940 0.857 -0.849; H -0.609 -0.711 -1.210; C -1.010 2.546 0.713; N -1.416 1.435 -0.159; C -1.592 1.925 -1.532; C -2.677 0.859 0.327; H -1.773 3.331 0.709; H -0.066 2.951 0.355; H -0.870 2.170 1.726; H -2.368 2.699 -1.564; H -1.874 1.091 -2.171; H -0.648 2.331 -1.887; H -2.532 0.489 1.340; H -3.470 1.613 0.315; H -2.956 0.026 -0.316"}}, {"species": "SiH2", "name": "silylene", "formula": "H2Si", "spin": "singlet", "spins_tried": ["singlet", "triplet"], "starts_relaxed": {"by the learned potential": 14, "by DFT, until clearly higher": 6}, "in_PBE0-D3(BJ)": {"bonds_to_the_centre": [{"ligand": "H", "count": 2, "distances_Å": {"Si–H": 1.525}, "bond_order": 0.98, "relaxed_force_constant_N_per_m": 239, "ligand's_intrinsic_charge_e": -0.12}], "angles_degrees": {"H–Si–H": [91]}, "centre's_charge_e": {"intrinsic": 0.23, "Bader": 1.36}, "dipole_moment_D": 0.16, "highest_filled_level_eV": -6.89, "orbital_gap_eV": 3.77, "zero_point_energy_kJ_per_mol": 30.5, "entropy_at_298_K_J_per_mol_K": 208, "strongest_harmonic_infrared_bands_[cm⁻¹,km/mol]": [[1009, 74], [2042, 479]], "atoms_Å": "Si 0.000 0.000 0.000; H -1.239 -0.856 0.246; H 0.580 -1.053 -0.939"}}, {"species": "NMe3", "name": "trimethylamine", "formula": "C3H9N", "smiles": "CN(C)C", "spin": "singlet"}], "run_times": ["search over shapes, conformers and spins, with the learned potential OrbMol-v2, 3 runs (3 to 16 atoms): 11 to 50 s each on 4 vCPUs (AMD EPYC).", "PBE0-D3(BJ) relaxations and vibrations, in the DFT code, 3 runs (3 to 16 atoms): 19 to 90 s each on 4 vCPUs (AMD EPYC, Intel Xeon).", "single points in four functionals, with PBE0's charges and bond orders, in the DFT code, 3 runs (3 to 16 atoms): 11 to 164 s each on 4 vCPUs (AMD EPYC).", "CCSD(T) in a triple-zeta basis, and MP2 in a quadruple-zeta one, in the DFT code (16 atoms): 58 s on 16 vCPUs (AMD EPYC).", "CCSD(T) in a triple-zeta basis, and MP2 in a quadruple-zeta one, in the DFT code (3 atoms): 5 s on 4 vCPUs (AMD EPYC).", "CCSD(T) in a triple-zeta basis, and MP2 in a quadruple-zeta one, in the DFT code (13 atoms): 22 s on 8 vCPUs (AMD EPYC).", "PBE0-D3(BJ) single points of the two unrelaxed fragments, in the DFT code (3 atoms): 11 s on 4 vCPUs (AMD EPYC)."]}